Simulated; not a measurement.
{"formula": "PtCuGa", "space_group": "P3m1", "property": "plasma frequency and Fermi velocity", "method": {"name": "r²SCAN", "program": "The DFT code and BoltzTraP2 26.3.1", "known_error": "In our tests on 28 metals, its plasma frequencies missed the measured ones by 13% in the median and were mostly too high, most of all in the magnets Fe and FeSn, at 1.7 and 2.6 times the measured."}, "notes": ["BoltzTraP2 interpolated the bands from 566 irreducible k-points. The sums over the Fermi surface are at 300 K, without spin–orbit coupling. The plasma frequency is Drude's, unscreened. All electrons are taken to have one mean free path λ, which isn't calculated. Correlations that make electrons heavier are left out."], "structure": {"cell": {"a": 4.156, "c": 2.78}, "sites": [["Pt", "1a", 0, 0, 0], ["Cu", "1b", "1/3", "2/3", 0.4575], ["Ga", "1c", "2/3", "1/3", 0.6966]], "relaxed_in": "r²SCAN", "starting_structure": "a calculated one from the Alexandria database"}, "values": {"plasma_frequency_eV": 7.13, "rms_fermi_velocity_1e5_m_per_s": 10.3, "resistivity_times_mean_free_path_1e-16_ohm_m2": 10.2, "lowest_plasma_frequency_eV": 5.23, "highest_plasma_frequency_eV": 7.91, "resistivity_times_mean_free_path_along_best_axis_1e-16_ohm_m2": 8.36, "resistivity_times_mean_free_path_along_worst_axis_1e-16_ohm_m2": 18.7}, "ground_state": {"method": "r²SCAN", "program": "dft", "energy_above_hull_meV_per_atom": 102, "magnetic_order": "none"}, "notes_on_the_results": {"notes": ["The plasma frequency is 7.91 eV in the ab plane and 5.23 along c, with a root mean square of 7.13. On their own k-mesh, these sums have 0.26 states per eV and atom at the Fermi level.", "The resistivity times λ is 8.36 × 10⁻¹⁶ Ω m² in the ab plane and 18.7 along c, with a harmonic mean of 10.2."]}, "run_times": {"this_property": ["r²SCAN single point with band energies, 3 runs (3 atoms, 1,125 k-points): from 16 s (bands at 202 k-points) to 27 s (bands at 566 k-points) on 4 vCPUs (Intel Xeon), summing to 62 s.", "BoltzTraP2, band interpolation and Boltzmann transport, 2 runs (3 atoms, 2 bands): 6 s (202 irreducible k-points) and 9 s (566 irreducible k-points) on 4 vCPUs (AMD EPYC).", "Together these used 5.1 vCPU-minutes."]}}